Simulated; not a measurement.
{"formula": "Sr3SeF3", "space_group": "R-3", "property": "Bader charges", "method": {"name": "r²SCAN, with Bader's analysis of the density", "program": "our DFT code", "known_error": "In our tests on over 100 crystals, our DFT code's and VASP's mean charges of an element differed by 0.01 e in the median, and by about 0.3 e at most, in perchlorates, where our DFT code's match a calculation with all the electrons."}, "notes": ["A Bader charge is not an oxidation state: in a salt it's usually smaller, and in an alloy it also counts how the atoms share the space.", "Our own script averages the atoms' charges, and gives any maximum of the density on a bond between two like atoms of a non-metal or metalloid to those atoms."], "values": {"mean_charges_e": {"Sr": 1.54, "Se": -1.51, "F": -0.89}, "mean_basin_volumes_Å3": {"Sr": 20.1, "Se": 39.6, "F": 17.1}, "electrons_outside_the_atoms_per_formula_unit": 0.45}, "structure": {"cell": {"a": 7.284, "c": 21.085}, "sites": [["Sr", "18f", 0.0004, 0.3274, 0.0881], ["Se", "6c", 0, 0, 0.3333], ["F", "18f", 0.002, 0.3322, 0.2057]], "relaxed_in": "r²SCAN", "starting_structure": "a calculated one from the Alexandria database"}, "ground_state": {"method": "r²SCAN", "program": "our DFT code", "energy_above_hull_meV_per_atom": 78, "magnetic_order": "none"}, "notes_on_the_results": {"notes": ["The density has maxima away from the nuclei, whose 0.45 electrons per formula unit belong to no atom.", "The basins leave out 6% of the cell, where the density is under 0.001 electrons per bohr³ or belongs to no atom.", "The remaining notes are on the crystal's structure and ground state.", "At its size, the gap in r²SCAN is typically 20 to 40% too narrow, by our tests, and can be under half the real one."]}, "run_times": {"this_property": ["Our DFT code, r²SCAN single point with Bader charges (14 atoms, 5×5×5 k-mesh): 22 s on 4 vCPUs (AMD EPYC)."]}}